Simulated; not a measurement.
{"formula": "EuGeTeO6", "space_group": "P312", "property": "band gap", "method": {"name": "HSE06, without phonons or spin–orbit coupling", "program": "our DFT code", "known_error": "In our tests on three rock-salt chalcogenides of divalent europium, HSE06's gap was 1 to 1.5 eV narrower than the measured one, and we have no test on its other compounds."}, "notes": ["Whether the gap is direct is judged in the zone of the magnetic cell, which is twice as large as the crystal's primitive cell and folds its bands.", "With divalent europium this gap depends on the code: VASP's is usually about 0.3 eV narrower than our DFT code's.", "HSE06 with spin–orbit coupling isn't set up here for magnets.", "Spin–orbit coupling, which is left out, may change this gap.", "The remaining notes are on the crystal's structure and ground state.", "r²SCAN can make the volume of a compound of divalent Eu 5% too small.", "Going by its formulas, the lowest mixture of competing phases holds more trivalent Eu than the crystal does. r²SCAN binds that ion too weakly, and so puts the crystal too low against that mixture, by up to about 70 meV per atom.", "r²SCAN can choose the wrong magnetic order in a metal."], "caution": "The crystal's structure or ground state is in some doubt; see the notes after the results.", "values": {"band_gap_eV": 0.43, "gap_type": "direct", "least_direct_gap_eV": 0.43, "band_gap_with_spin_orbit_eV": null}, "structure": {"cell": {"a": 5.112, "c": 5.316}, "sites": [["Eu", "1a", 0, 0, 0], ["Ge", "1d", "1/3", "2/3", 0.5], ["Te", "1f", "2/3", "1/3", 0.5], ["O", "6l", 0.0067, 0.3816, 0.703]], "relaxed_in": "r²SCAN", "starting_structure": "a calculated one from the Open Quantum Materials Database"}, "ground_state": {"method": "r²SCAN", "program": "our DFT code", "energy_above_hull_meV_per_atom": 30, "band_gap_eV": 0.0, "band_gap_with_spin_orbit_eV": 0.0, "magnetic_order": "antiferromagnetic", "kind_of_order_is_decided_in_this_method": false}, "notes_on_the_results": {"notes": ["The remaining notes are on the crystal's structure and ground state.", "The magnetic order is undecided, since the lowest states are too close to rank with confidence.", "r²SCAN puts europium's filled 4f states too high, which often closes a gap. In that functional the crystal's electrons nearly fill whole bands, so the real one may well be a semiconductor."]}, "run_times": {"this_property": ["Our DFT code, HSE06 single point with band energies, 3 runs (18 atoms, 75 k-points, spin-polarised): from 65 s (bands at 3 k-points) to 2.7 min (bands at 5 k-points) on 16 vCPUs, summing to 6.5 min.", "Our DFT code, PBEsol+U single point, 2 runs (18 atoms, 12 k-points, spin-polarised): 8 to 17 s each on 4 vCPUs (Intel Xeon).", "Our DFT code, PBEsol+U search for the lowest filling of the orbitals (18 atoms, 12 k-points, spin-polarised, light settings): 35 s on 4 vCPUs (Intel Xeon).", "Together these used 1.8 vCPU-hours."]}}